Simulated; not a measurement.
{"formula": "Lu2FeC4", "space_group": "Ibam", "property": "relaxed structure and formation energy", "method": {"name": "r²SCAN", "program": "dft", "known_error": "On magnetic metals in our tests, it missed measured formation enthalpies by 0.08 eV per atom and volumes by 2% on average. Its competing phases and elements may have used any of our builds. Put on one zero, their energies agreed within 0.13 meV per atom in nine of ten, but about one magnetic run in fifty ended in another state."}, "notes": ["A learned potential took the relaxation's first steps, and DFT finished it. No distortion of lower symmetry was looked for, except any that an order of spins or orbitals brings, so the crystal may be unstable against one.", "The hull is built from a list of measured and predicted phases of these elements, in the same method. Most of those were relaxed by a learned potential and then loosely by DFT, which in a few left the potential's cell as it was.", "In our tests the cohesive energies of 22 transition metals missed by 0.4 eV per atom on average, and a compound carries its elements' errors in proportion.", "A label such as C1 counts that element's sites, in the structure's order.", "The formation energy is relative to hcp Lu (ferromagnetic in r²SCAN, unlike the real metal; the moments lower that metal by about 25 meV per Lu atom), ferromagnetic bcc Fe and graphite.", "Our list of phases has no other structure of this formula, so none was compared.", "r²SCAN puts the magnetic metals Cr, Fe and Co too low in energy beside many of their compounds, so one that has been made can seem unstable, most of all where that element is among its competing phases. In our tests, the formation energies of CoSb, Co₂P, Zr₂Co, HfCo₂, FeGe, FeSi and Cr₃Si lay about 0.1 to 0.2 eV per atom above measured ones, but those of Pt's alloys with Cr or Fe (CrPt₃, FePt, FePt₃ and Fe₃Pt) lay about as far below."], "caution": "Some of these results are doubtful; see the notes after them.", "structure": {"cell": {"a": 7.402, "b": 9.265, "c": 4.906}, "sites": [["Lu", "8j", 0.1532, 0.3549, 0], ["Fe", "4a", 0, 0, 0.25], ["C", "8j", 0.1587, 0.6305, 0], ["C", "8j", 0.168, 0.078, 0]], "relaxed_in": "r²SCAN", "before_relaxation": {"source": "a calculated one from the Materials Project", "space_group": "Ibam", "cell": {"a": 7.43, "b": 9.311, "c": 4.933}, "sites": [["Lu", "8j", 0.1542, 0.3543, 0], ["Fe", "4a", 0, 0, 0.25], ["C", "8j", 0.158, 0.6304, 0], ["C", "8j", 0.1685, 0.0778, 0]]}}, "values": {"formation_energy_eV_per_atom": -0.35, "energy_above_hull_meV_per_atom": 5, "cohesive_energy_eV_per_atom": 6.6, "band_gap_eV": 0.0, "states_at_fermi_level_per_eV_per_atom": 0.018, "unenhanced_sommerfeld_coefficient_mJ_per_K2_per_mol_of_atoms": 0.04, "density_g_per_cm3": 8.96, "volume_Å3_per_atom": 12.02, "magnetic_order": "antiferromagnetic", "kind_of_order_is_decided_in_this_method": true, "net_moment_μB_per_formula_unit": 0.0, "dimensions_of_bonding": 3, "is_polar": false, "nearest_neighbours_Å": {"C–C": 1.37, "Fe–C": 1.89, "Lu–C": 2.31}, "neighbours": {"Lu": "9 C at 2.31 to 2.86 Å, 2 Fe at 3.15 Å and 7 Lu at 3.34 to 3.64 Å", "Fe": "4 C at 1.89 Å, 2 Fe at 2.45 Å and 4 Lu at 3.15 Å", "C1": "1 C at 1.37 Å and 5 Lu at 2.31 to 2.55 Å", "C2": "1 C at 1.37 Å, 2 Fe at 1.89 Å and 4 Lu (1 at 2.45, 1 at 2.57 and 2 at 2.86 Å)"}, "lowest_mixture_of_other_formulas": [{"formula": "Lu4C7", "space_group": "P2_1/c", "share_of_atoms": 0.786, "formation_energy_eV_per_atom": -0.452, "structure_is_from": "the Materials Project"}, {"formula": "Fe", "share_of_atoms": 0.143}, {"formula": "C", "share_of_atoms": 0.071}], "energy_above_that_mixture_meV_per_atom": 5}, "notes_on_the_results": {"notes": ["The states at the Fermi level are averaged over about 0.1 eV. The mesh of k-points doesn't resolve so few, so they and the Sommerfeld coefficient are only rough.", "Through its 9 C, Lu shares faces with 4 Lu, edges with 7 Lu and 2 Fe, and corners with 2 Lu and 4 Fe. Through its 4 C, Fe shares edges with 4 Lu and 2 Fe, and corners with 8 Lu.", "The relaxed crystal is itself among the listed phases, one from the Materials Project, and the Materials Project or the COD lists a sample in its space group.", "DFT often gives a metal weak moments that the real one lacks, so this one's may not be real.", "It has no gap, as the valence and conduction bands overlap, by at least 0.07 eV."]}, "run_times": {"relaxation_and_ground_state": ["r²SCAN single point, 6 runs (14 atoms): from 15 s (192 k-points, light settings) to 57 s (192 k-points, spin-polarised, light settings) on 4 vCPUs (AMD EPYC), summing to 2.6 min.", "r²SCAN single point, 14 runs: from 9 s (14 atoms, 192 k-points, spin-polarised, light settings) to 47 s (28 atoms, 300 k-points, spin-polarised) on 16 vCPUs (AMD EPYC), summing to 5.1 min.", "r²SCAN relaxation, 9 runs: from 16 s (14 atoms, 256 k-points, 6 steps) to 2.3 min (28 atoms, 280 k-points, spin-polarised, 2 steps) on 16 vCPUs (AMD EPYC), summing to 9.8 min.", "r²SCAN single point with band energies, 2 runs (28 atoms, 300 k-points, spin-polarised): 63 s (bands at 29 k-points) and 2.1 min (bands at 220 k-points) on 16 vCPUs (AMD EPYC).", "Together these used 5.0 vCPU-hours."]}}